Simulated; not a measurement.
{"formula": "NaGe(CO3)(PO4)", "space_group": "P2_1/m", "property": "electric field gradients and quadrupole couplings", "method": {"name": "r²SCAN", "program": "dft", "known_error": "In our tests on 74 crystals, 83 quadrupole couplings of various elements lay typically 10% from the measured ones, and within 25% four times in five, though small ones can be far off."}, "notes": ["The gradients are for atoms at rest. Vzz is the tensor's principal value of largest size. A coupling is the size of eQVzz/h, for the isotope's tabulated quadrupole moment Q (Stone, IAEA, INDC(NDS)-0833, 2021). A site's number counts its element's sites in the structure's order.", "The remaining notes are on the crystal's structure and ground state.", "The gap in r²SCAN is typically 20 to 30% too narrow, by our tests."], "caution": "Some of these results are doubtful; see the notes after them.", "values": {"sites": {"Na": {"Vzz_1e21_V_per_m2": 1.26, "asymmetry": 0.85, "Vzz_axis": "along b", "isotope": "23Na", "quadrupole_coupling_size_MHz": 3.16, "highest_NQR_line_MHz": 1.76}, "Ge": {"Vzz_1e21_V_per_m2": -3.98, "asymmetry": 0.2, "isotope": "73Ge", "quadrupole_coupling_size_MHz": 18.9, "highest_NQR_line_MHz": 3.13}, "C": {"Vzz_1e21_V_per_m2": 2.64, "asymmetry": 0.67}, "P": {"Vzz_1e21_V_per_m2": -0.51, "asymmetry": 0.21}, "O1": {"Vzz_1e21_V_per_m2": 13.3, "asymmetry": 0.16, "isotope": "17O", "quadrupole_coupling_size_MHz": 8.22, "highest_NQR_line_MHz": 2.45}, "O2": {"Vzz_1e21_V_per_m2": 11.7, "asymmetry": 0.2, "isotope": "17O", "quadrupole_coupling_size_MHz": 7.24, "highest_NQR_line_MHz": 2.15}, "O3": {"Vzz_1e21_V_per_m2": -11.6, "asymmetry": 0.75, "isotope": "17O", "quadrupole_coupling_size_MHz": 7.2, "highest_NQR_line_MHz": 1.98}, "O4": {"Vzz_1e21_V_per_m2": 12.2, "asymmetry": 0.36, "isotope": "17O", "quadrupole_coupling_size_MHz": 7.54, "highest_NQR_line_MHz": 2.21}, "O5": {"Vzz_1e21_V_per_m2": 11.1, "asymmetry": 0.25, "isotope": "17O", "quadrupole_coupling_size_MHz": 6.89, "highest_NQR_line_MHz": 2.04}, "O6": {"Vzz_1e21_V_per_m2": 11.8, "asymmetry": 0.41, "isotope": "17O", "quadrupole_coupling_size_MHz": 7.32, "highest_NQR_line_MHz": 2.13}}}, "structure": {"cell": {"a": 4.893, "b": 6.144, "c": 8.885, "beta": 92.16}, "sites": [["Na", "2e", 0.0586, 0.25, 0.3847], ["Ge", "2e", 0.7597, 0.25, 0.8386], ["C", "2e", 0.6116, 0.25, 0.584], ["P", "2e", 0.2836, 0.25, 0.0662], ["O", "2e", 0.1051, 0.25, 0.9225], ["O", "2e", 0.4547, 0.25, 0.7001], ["O", "2e", 0.5367, 0.25, 0.4504], ["O", "2e", 0.584, 0.25, 0.0197], ["O", "2e", 0.8745, 0.25, 0.6309], ["O", "4f", 0.2266, 0.0561, 0.169]], "relaxed_in": "r²SCAN", "starting_structure": "a calculated one from the Alexandria database"}, "ground_state": {"method": "r²SCAN", "program": "dft", "energy_above_hull_meV_per_atom": 28, "magnetic_order": "none"}, "notes_on_the_results": {"notes": ["Where the asymmetry is near 1, Vzz's sign and axis say little.", "The remaining notes are on the crystal's structure and ground state.", "The crystal's relaxation began in space group P2_1 with 22 atoms in the primitive cell, and ended within 0.03 Å of the higher symmetry of space group P2_1/m."]}, "run_times": {"this_property": ["r²SCAN single point with electric field gradients (22 atoms, 144 k-points): 18 s on 16 vCPUs (Intel Xeon)."]}}